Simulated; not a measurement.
{"fragment": "SiClI2", "formula": "SiClI2", "face": "ZrSi₂(021)", "about": "Part of a network of reactions for the thermal atomic layer deposition of ZrSi2 on itself. The slab was cut from the crystal at rev-vdW-DF2's lattice (a = 3.698, b = 14.789, c = 3.674 Å), and is 8.9 Å thick, with its lowest 56% of atoms held and Si outermost. In rev-vdW-DF2 it had the lowest surface energy, by only 2.8%, of 36 endings of 9 low-index faces that aren't polar, each in its smallest cell, at chemical potentials midway between those of the film's equilibria with its two neighbouring solids. In rev-vdW-DF2's tests of this slab with Cl, CO and an adatom, a finer k-mesh than the energies' moved an energy of adsorption by up to 0.02 eV (1.3%), a wider cell (where the site was the same) by 0.03 eV (2.3%), and more held layers by 0.10 eV (7.1%), where the percentages are of those energies' mean size. By rev-vdW-DF2's static energies this ending would take up more Si even at the film's Si-poor limit, so a lone fragment here binds to a face that would probably be partly covered.", "method": "Plane-wave PAW DFT. rev-vdW-DF2 made the structures and vibrations, from starts that learned potentials proposed, and r²SCAN+rVV10, optB88-vdW and RPBE are single points on those structures. optB88-vdW is close kin to rev-vdW-DF2, so their agreement shows little, and RPBE has no dispersion, so it binds large fragments too weakly. A star marks what is adsorbed. Each fragment is alone in its cell on a clean face, where a film that grows is crowded and rough. Energies are electronic, with no zero-point energy unless they say so. The slab is Zr18Si36, with its lowest 30 atoms held, in a cell of 0.92 nm² by 25 Å, with a dipole correction. Its k-mesh is 2×2 shifted for structures and 3×3 for energies, which are extrapolated from a Gaussian smearing of 0.2 eV. Each energy had a search for lower electronic states. rev-vdW-DF2's also tested for a magnet, and the other methods have spin only where it found one. Free molecules and solids were relaxed in rev-vdW-DF2 too, in cells and meshes of their own, and each method has one cutoff for them and the slab. Atoms count as bonded within 1.22 times the sum of their covalent radii plus 0.1 Å, and hollows of different stacking aren't told apart. Wavenumbers are with the slab held still, so by the reduced mass the stretch of a bond to one of its atoms is too low, by up to about half where that atom is much the lighter.", "search": "The learned potential PET-MAD relaxed 112 starts, which were made by docking it at random sites. It then tried 64 changes to the lowest. Another learned potential relaxed 144 more starts. DFT relaxed 5 of the proposed structures.", "known_errors": ["Against 9 binding energies of H, O and small molecules on Ru, Rh and Ir, derived from measurements, the mean absolute error was 0.33 eV (29% of the mean size) in rev-vdW-DF2, 0.49 (43%) in r²SCAN+rVV10, 0.33 (29%) in optB88-vdW and 0.29 (25%) in RPBE. In rev-vdW-DF2, all of them were too strong. RPBE's error is mostly that of NH₃ and two alkanes, which it binds too weakly or not at all. In rev-vdW-DF2, 7 differences between them of over 0.2 eV (0.61 on average) were 25% off, and 100% had the right sign. So rev-vdW-DF2 missed our pass mark (0.2 eV and 25%, with differences under 50% off and 85% right in sign). Trends between faces are barely tested. No measured case had a halogen, a precursor or a large ligand, or was on Mo or a compound.", "A random 75 early fragments were searched again, about three times as hard and from another seed. In rev-vdW-DF2 that found a state over 0.1 eV lower (3% of a mean formation energy) in 6 of them, by at most 0.8 eV. The larger ones among them had had about 50 to 65 starts on PET-MAD, where later ones have 112."], "first_starts_that_became_something_else_on_PET-MAD": {"SiClI* + I*": 39, "SiCl* + 2 I*": 6, "SiI* + Cl* + I*": 4, "SiI2* + Cl*": 4}, "formation_energy_eV": {"reaction": "HCl(g) + SiH4(g) + 2 HI(g) → SiClI2* + 3.5 H2(g)", "rev-vdW-DF2": -3.52, "r²SCAN+rVV10": -3.63, "optB88-vdW": -3.59, "RPBE": -2.11, "range": "1.52 eV, 47% of their mean size (0.11 eV without RPBE)", "signs": "agree"}, "in_rev-vdW-DF2": {"bonded": "Si to 1 Si; I to 1 Zr (×2)", "bonds_to_the_slab_Å": {"Si2–Si(s)": [2.3], "I3–Zr(s)": [3.35], "I4–Zr(s)": [3.56]}, "own_bonds_Å": {"Cl1–Si2": 2.07, "Si2–I3": 2.55, "Si2–I4": 2.5}, "bader_charge_e": -0.45, "bader_charges_e": {"Cl1": -0.73, "Si2": 1.11, "I3": -0.39, "I4": -0.44}, "work_function_eV": {"clean": 4.95, "with_it": 4.63}, "d_band_centre_of_the_bonded_atoms_when_clean_eV": 1.3, "largest_move_of_a_slab_atom_Å": 0.29, "wavenumbers_cm-1": "25 26 38 39 49 74 84 111 170 310 356 510", "poses_and_their_eV_above_it_on_the_structures_mesh": [["Si to 1 Si; I to 1 Zr (×2)", 0.0], ["Si to 1 Si; I to 1 Zr", 0.0], ["Cl to 1 Zr; Si to 1 Si; I to 1 Si and 1 Zr", 0.03], ["Cl to 1 Zr; Si to 1 Si", 0.04]], "structure_Å": "Cl1 0.00 0.00 2.73; Si2 0.18 1.75 1.63; I3 2.54 2.62 2.09; I4 -1.54 3.35 2.49; Si(s) 0.25 1.77 -0.67; Zr(s) 2.97 2.27 -1.21; Zr(s) -2.01 3.38 -1.05"}, "run_times": ["a search for a fragment's poses with the learned potential PET-MAD (58 atoms): 273 s on 16 vCPUs (AMD EPYC).", "relaxations with a learned potential, and not DFT (58 atoms): 21 s on one shared H100.", "rev-vdW-DF2 relaxation of a slab, 6 runs (54 to 58 atoms): 18 to 138 s each on 16 vCPUs (AMD EPYC, Intel Xeon).", "rev-vdW-DF2 single point on a slab, with a search for lower electronic states, 4 runs (54 to 58 atoms): 11 to 306 s each on 16 vCPUs (AMD EPYC, Intel Xeon).", "r²SCAN+rVV10 single point on a slab, with a search for lower electronic states, 2 runs (54 to 58 atoms): 96 to 105 s each on 16 vCPUs (AMD EPYC, Intel Xeon).", "optB88-vdW single point on a slab, with a search for lower electronic states, 2 runs (54 to 58 atoms): 46 to 50 s each on 16 vCPUs (Intel Xeon).", "RPBE single point on a slab, with a search for lower electronic states, 2 runs (54 to 58 atoms): 16 to 18 s each on 16 vCPUs (AMD EPYC).", "rev-vdW-DF2 force constants of an adsorbate by finite differences in the DFT code (58 atoms): 224 s on 16 vCPUs (AMD EPYC)."]}